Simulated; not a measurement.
{"formula": "Zr6Co5Ru", "space_group": "Cmmm", "property": "relaxed structure and formation energy", "method": {"name": "r²SCAN", "program": "dft", "known_error": "On magnetic metals in our tests, it missed measured formation enthalpies by 0.08 eV per atom and volumes by 2% on average. Its competing phases and elements may have used any of our builds. Put on one zero, their energies agreed within 0.13 meV per atom in nine of ten, but about one magnetic run in fifty ended in another state."}, "notes": ["A learned potential took the relaxation's first steps, and DFT finished it. No distortion of lower symmetry was looked for, except any that an order of spins or orbitals brings, so the crystal may be unstable against one.", "The hull is built from a list of measured and predicted phases of these elements, in the same method. Most of those were relaxed by a learned potential and then loosely by DFT, which in a few left the potential's cell as it was.", "In our tests the cohesive energies of 22 transition metals missed by 0.4 eV per atom on average, and a compound carries its elements' errors in proportion.", "The states at the Fermi level are averaged over about 0.1 eV.", "A label such as Zr1 counts that element's sites, in the structure's order.", "The formation energy is relative to ω-Zr (lower in r²SCAN than its usual form), ferromagnetic fcc Co (lower in r²SCAN than its usual form) and hcp Ru.", "Our list of phases has no other structure of this formula, so none was compared.", "r²SCAN puts the magnetic metals Cr, Fe and Co too low in energy beside many of their compounds, so one that has been made can seem unstable, most of all where that element is among its competing phases. In our tests, the formation energies of CoSb, Co₂P, Zr₂Co, HfCo₂, FeGe, FeSi and Cr₃Si lay about 0.1 to 0.2 eV per atom above measured ones, but those of Pt's alloys with Cr or Fe (CrPt₃, FePt, FePt₃ and Fe₃Pt) lay about as far below.", "r²SCAN can give a metal moments that are too large, or that the real one lacks, and can choose the wrong order."], "structure": {"cell": {"a": 4.554, "b": 13.683, "c": 6.425}, "sites": [["Zr", "4k", 0, 0, 0.248], ["Zr", "8n", 0, 0.3325, 0.2491], ["Co", "2b", 0.5, 0, 0], ["Co", "4i", 0, 0.1656, 0], ["Co", "4j", 0, 0.1671, 0.5], ["Ru", "2c", 0.5, 0, 0.5]], "relaxed_in": "r²SCAN", "before_relaxation": {"source": "a calculated one from the Alexandria database", "space_group": "Cmmm", "cell": {"a": 4.546, "b": 13.615, "c": 6.418}, "sites": [["Zr", "4k", 0, 0, 0.2468], ["Zr", "8n", 0, 0.3318, 0.2483], ["Co", "2b", 0.5, 0, 0], ["Co", "4i", 0, 0.1657, 0], ["Co", "4j", 0, 0.1671, 0.5], ["Ru", "2c", 0.5, 0, 0.5]]}}, "values": {"formation_energy_eV_per_atom": -0.377, "energy_above_hull_meV_per_atom": 7, "cohesive_energy_eV_per_atom": 5.72, "band_gap_eV": 0.0, "states_at_fermi_level_per_eV_per_atom": 0.54, "unenhanced_sommerfeld_coefficient_mJ_per_K2_per_mol_of_atoms": 1.28, "density_g_per_cm3": 7.82, "volume_Å3_per_atom": 16.68, "magnetic_order": "ferromagnetic", "kind_of_order_is_decided_in_this_method": true, "net_moment_μB_per_formula_unit": 5.16, "dimensions_of_bonding": 3, "is_polar": false, "nearest_neighbours_Å": {"Zr–Co": 2.77, "Zr–Ru": 2.79}, "neighbours": {"Zr1": "6 Co (2 at 2.77, 2 at 2.78 and 2 at 2.80 Å), 2 Ru at 2.79 Å and 6 Zr (1 at 3.19, 4 at 3.23 and 1 at 3.24 Å)", "Zr2": "7 Co (3 at 2.78, 3 at 2.79 and 1 at 2.80 Å), 1 Ru at 2.80 Å and 6 Zr at 3.20 to 3.23 Å", "Co1": "8 Zr (4 at 2.78 and 4 at 2.80 Å), 4 Co at 3.21 Å and 2 Ru at 3.21 Å", "Co2": "8 Zr (2 at 2.77, 4 at 2.78 and 2 at 2.79 Å) and 6 Co (4 at 3.21 and 2 at 3.24 Å)", "Co3": "8 Zr (2 at 2.78, 4 at 2.79 and 2 at 2.80 Å), 4 Co at 3.21 Å and 2 Ru at 3.23 Å", "Ru": "8 Zr (4 at 2.79 and 4 at 2.80 Å) and 6 Co (2 at 3.21 and 4 at 3.23 Å)"}, "lowest_mixture_of_other_formulas": [{"formula": "ZrCo", "space_group": "Pm-3m", "share_of_atoms": 0.833, "formation_energy_eV_per_atom": -0.318, "structure_is_from": "the Materials Project"}, {"formula": "ZrRu", "space_group": "Pm-3m", "share_of_atoms": 0.167, "formation_energy_eV_per_atom": -0.72, "structure_is_from": "the Materials Project"}], "energy_above_that_mixture_meV_per_atom": 7}, "run_times": {"relaxation_and_ground_state": ["The learned potential PET-OMat, first guess at the structure, which DFT may not use (12 atoms): 9 s on 4 vCPUs (AMD EPYC).", "r²SCAN single point, 2 runs (12 atoms): 13 s (216 k-points, light settings) and 16 s (48 k-points, spin-polarised) on 4 vCPUs (AMD EPYC).", "r²SCAN single point, 32 runs (spin-polarised): from 8 s (12 atoms, 216 k-points, light settings) to 89 s (24 atoms, 150 k-points, light settings) on 16 vCPUs, summing to 14 min.", "r²SCAN relaxation, 2 runs (spin-polarised, 5 steps): 13 s (12 atoms, 192 k-points) and 34 s (24 atoms, 96 k-points) on 16 vCPUs (AMD EPYC).", "r²SCAN single point with band energies (12 atoms, 432 k-points, bands at 214 k-points, spin-polarised): 28 s on 16 vCPUs (AMD EPYC).", "Together these used 4.1 vCPU-hours."]}}